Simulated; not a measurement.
{"property": "capture of carriers at a defect's level", "host": "4H-SiC", "formula": "SiC", "space_group": "P6_3mc", "defect": "S on a site of C next to an interstitial C", "symbol": "S_C–C_i", "level": "(+1/0)", "lies_on": "the quasi-cubic site of C", "series": ["Capture at the levels of S_C–C_i in 4H-SiC", "Capture at the (+1/0) level of S_C in 4H-SiC, alone and with a neighbouring defect", "Capture at the (+1/0) level of C_i in 4H-SiC, alone and with a neighbouring defect"], "method": "Every value is calculated by DFT, and not measured, in our plane-wave PAW DFT code. Each is under its method's name: the screened hybrid HSE06; DD-r²SCAN, which is r²SCAN with a share of 1/ε∞ = 0.151 of unscreened exact exchange; the middle-range hybrid HISS; or plain r²SCAN, whose gap is too narrow. The cell has 160 sites, on r²SCAN's lattice, with a shifted 2×2×2 k-mesh and smooth cutoffs centred on 390 eV (HSE06, DD-r²SCAN, HISS and r²SCAN). Each charge's start came from a search of many sites, shapes and spins in r²SCAN and HSE06, on an earlier build, or from further HSE06 relaxations that bettered it. HSE06 relaxed those starts. To find two states that a downhill path joins, one charge's structure is then given the other charge and relaxed. Each method relaxed both states at those spins, and followed each along the line through the minima, with closed shells kept unpolarised. Lower electronic states were searched for at both minima's structures, and not at the other points. The points take a looser SCF tolerance than the default, which moved a test's energy by under 0.2 meV. Where the carrier leaves its orbital on the defect, the difference of the two curves is extended as a straight line. Levels have Kumagai and Oba's correction (Phys. Rev. B 89, 195205), and count from that method's own band edges. The ions beyond the cell are added, as a second vibration that a point charge displaces, to the relaxation energies, Huang–Rhys factors, light, barriers and cross-sections. Cross-sections follow Alkauskas, Yan and Van de Walle (Phys. Rev. B 90, 075202), on each method's anharmonic curves. All take HSE06's electron–phonon coupling with the bands within 26 meV of the edge, uncorrected for the cell's charge, and a point charge's Sommerfeld factor at HSE06's harmonic mean mass. That analysis is by our own code. There is no spin–orbit coupling, dispersion term, vibrational entropy or narrowing of the gap by vibrations.", "lab_check": {"result": "This kind missed most of the marks that were set before it was compared with measurements. Only its levels passed. The figures are HSE06's, mostly for Si, Ge and GaN, and no gate oxide or silicon nitride was checked.", "levels": "Passed in HSE06 and DD-r²SCAN, and missed in the other two. 55 of 57 were found, and missed by 0.13 eV on average (10% of the gap), and by up to 0.67. DD-r²SCAN's missed by 0.13, HISS's by 0.18 and r²SCAN's by 0.28. Differences within a host missed by 0.14 eV, which is 90% of their mean size, though those over 0.2 eV had the right sign in 93% of pairs. The only three in oxides (Ga₂O₃ and ZnO) were all about 0.4 eV too shallow (34 to 71% of their depth). HSE06's gaps of GaN and AlN are 8% too narrow, and the other hybrids' 5 to 16% too wide. Oxides' gaps may be further off.", "relaxation_energies": "Missed. 20 were too large by 0.17 eV on average (53% of the measured mean), as an offset and not a factor, and the other hybrids' were larger still. In GaN about 0.07 eV of that comes from how the measured ones are defined. Changes within a host were good to 28%, and those over 0.1 eV had the right sign in 96% of pairs. Ten phonon energies were 37% too low, largely as they leave out the ions beyond the cell.", "light": "Missed. All 16 energies were too low, by 0.45 eV on average (17%; DD-r²SCAN's missed by 12% and HISS's by 11%) and by up to 1.3 in ZnO, though changes over 0.2 eV within a host all had the right sign. Ten widths in GaN were within 11% on average, but their order was unreliable.", "cross_sections": "Missed badly. 30 of 44 got a value. The 16 that release under three times their relaxation energy were off by a median factor of 10, and by up to 10⁵. The other 14 were off by a median factor of about 6,000, and by up to 10¹⁰ or more, nearly all too low, as were all 7 at attractive centres.", "barriers": "Missed. The cross-sections' own had a value for only 11, which missed by 0.02 eV on average, or as much as their size. Of the 16 classical barriers on the curves, 8 were under 0.1 eV, and the rest were 0.12 to 2.3 eV. So a high barrier or a small cross-section here doesn't show that the real capture is slow."}, "known_error": "A random sample, of 69 levels of 25 defects, was repeated in HSE06 in a cell about twice as large, at one k-point. In gaps over 2 eV the levels moved by 0.3% of the gap on average, the relaxation energies by 1.5% of their mean and the barriers by 5% of theirs. In narrower gaps those were 1.3%, 7% and 27%, the last mostly in a few cases. Cross-sections typically moved under twofold, but at worst by over 10⁵ (in Ge). By the later, fuller set of those repeats, about one in nine distances between the minima, and one in seven Huang–Rhys factors, moved by 10% or more. Searching 26 crossings in all coordinates changed their barriers by about 20% of their mean, and lowered 5 by over 0.1 eV. In a small cell, VASP's HSE06 repeated 172 sums of the two relaxation energies to 0.3% of their mean in the wider gaps, and to 0.5% in the narrower. In one more it ended in another electronic state, and was 55% higher. A barrier that rests on an extended curve is rough. Searching 61 defects again, with three times the random moves, found a lower state at 7 of their 183 stable charges (4%).", "definitions": "Q is the mass-weighted distance along the straight line from the higher charge's minimum (x = 0) to the lower's (x = 1). A charge's relaxation energy is its energy at the other's structure above its own minimum. Its phonon energy is from the cell's curvature along Q about that minimum, and its Huang–Rhys factor counts the phonons in its relaxation. A barrier on the curves is the least classical energy at which the two states meet, with the carrier at its band's edge. Tunnelling or a crossing off the line can make a real activation energy far lower, and a repulsive centre's field adds to it. Marcus's is (released − λ)²/4λ, for the mean relaxation energy λ, where the two are within twofold. A capture is inverted if it releases more than the final charge's relaxation energy. Light's energies are vertical ones, between the level and that band's edge. They're given where they lie in the gap and both charges keep the carrier on the defect, and don't show that it glows. A width is at half height, for a Gaussian. It takes one vibration along the line for all those in the cell, and so is narrower than they would give wherever soft and stiff ones both take part. A cross-section is for direct capture by many phonons alone, into one final structure, and is the coefficient over √(3kT/m), with the density-of-states mass. It leaves out capture through excited or hydrogen-like states, other vibrations, Auger capture and light, so a real one can be far larger. The carrier is taken to be in its band, though many oxides trap holes by themselves. A host's atom between the sites, with an empty site beside it, has sometimes just swung aside by about 1 Å, with its bonds whole. A small v is a vacancy.", "notes_with_values_in_HSE06_unless_they_name_another_method": ["Some of these results are doubtful; see the notes after them."], "band_gap_eV": {"HSE06": 3.14, "DD-r²SCAN": 3.5, "HISS": 3.68, "r²SCAN": 2.61}, "level_above_valence_band_eV": {"HSE06": 1.94, "DD-r²SCAN": 2.11, "HISS": 2.31, "r²SCAN": 1.55}, "distance_between_the_minima_u½Å": {"HSE06": 0.97, "DD-r²SCAN": 1.08, "HISS": 1.07, "r²SCAN": 1.07}, "longest_move_of_an_atom_Å": {"HSE06": 0.11, "DD-r²SCAN": 0.14, "HISS": 0.13, "r²SCAN": 0.15}, "part_of_each_relaxation_energy_from_ions_beyond_the_cell_eV": 0.09, "states": [{"charge": 1, "net_spin_μB": 1, "structure_in_HSE06": "One S lies on a 4-fold site of C, with 4 Si at 2.17 to 2.44 Å. One C lies 0.88 Å from a 4-fold site of C, with 1 C at 1.39 Å and 4 Si at 1.72 to 2.24 Å. Those two atoms are 4.25 Å apart. Of the host's other atoms, these have drawn apart: Si–C from 1.89 to 2.91 Å.", "relaxation_energy_eV": {"HSE06": 0.46, "DD-r²SCAN": 0.49, "HISS": 0.54, "r²SCAN": 0.44}, "phonon_energy_meV": {"HSE06": 56, "DD-r²SCAN": 53, "HISS": 56, "r²SCAN": 49}, "Huang_Rhys_factor": {"HSE06": 7.2, "DD-r²SCAN": 8.3, "HISS": 8.7, "r²SCAN": 7.8}}, {"charge": 0, "net_spin_μB": 0, "structure_in_HSE06": "One S lies on a 4-fold site of C, with 4 Si at 2.17 to 2.48 Å. One C lies 0.87 Å from a 4-fold site of C, with 1 C at 1.45 Å and 3 Si at 1.69 to 2.04 Å. Those two atoms are 4.25 Å apart. Of the host's other atoms, these have drawn apart: Si–C from 1.89 to 2.91 Å.", "relaxation_energy_eV": {"HSE06": 0.4, "DD-r²SCAN": 0.43, "HISS": 0.46, "r²SCAN": 0.38}, "phonon_energy_meV": {"HSE06": 56, "DD-r²SCAN": 54, "HISS": 56, "r²SCAN": 52}, "Huang_Rhys_factor": {"HSE06": 6.3, "DD-r²SCAN": 7.0, "HISS": 7.3, "r²SCAN": 6.3}}], "electron_capture": {"reaction": "S_C–C_i(+1) + e⁻ → S_C–C_i(0)", "centre": "attractive", "energy_released_eV": {"HSE06": 1.2, "DD-r²SCAN": 1.39, "HISS": 1.37, "r²SCAN": 1.05}, "Marcus's_barrier_eV": {"HSE06": 0.35, "DD-r²SCAN": 0.47, "HISS": 0.38, "r²SCAN": 0.26}, "emitted_light_eV": {"HSE06": 0.8, "DD-r²SCAN": 0.96, "HISS": 0.91, "r²SCAN": 0.67}, "its_width_at_0_K_eV": {"HSE06": 0.37, "DD-r²SCAN": 0.36, "HISS": 0.38, "r²SCAN": 0.34}, "absorbed_light_that_frees_the_carrier_eV": {"HSE06": 1.66, "DD-r²SCAN": 1.88, "HISS": 1.91, "r²SCAN": 1.49}, "doubts_on_the_cross_section": "In HSE06 the capture releases over three times its relaxation energy, where one vibration gives far too little, and other routes usually take over. An attractive centre often captures much faster through its hydrogen-like states.", "direct_multiphonon_cross_section_at_300_K_cm²": {"HSE06": 3.5e-17, "DD-r²SCAN": 2.4e-18, "HISS": 1e-17, "r²SCAN": 1.4e-16}, "its_range_among_the_hybrids_in_decades": 1.2, "in_HSE06": {"coupling_eV_per_u½Å": 0.05, "coupling_taken_at": "S_C–C_i(0)", "Sommerfeld_factor_at_300_K": 9.5, "coefficient_at_300_K_cm³_per_s": 6.9e-10, "cross_section_cm²": {"150 K": 4.7e-17, "450 K": 4.3e-17}, "its_activation_energy_near_300_K_eV": 0.0}}, "hole_capture": {"reaction": "S_C–C_i(0) + h⁺ → S_C–C_i(+1)", "centre": "neutral", "energy_released_eV": {"HSE06": 1.94, "DD-r²SCAN": 2.11, "HISS": 2.31, "r²SCAN": 1.55}, "barrier_rests_on_an_extended_curve_in": "HSE06, DD-r²SCAN, HISS and r²SCAN", "Marcus's_barrier_eV": {"HSE06": 1.33, "DD-r²SCAN": 1.49, "HISS": 1.65, "r²SCAN": 0.8}, "emitted_light_eV": {"HSE06": 1.48, "DD-r²SCAN": 1.62, "HISS": 1.78, "r²SCAN": 1.12}, "its_width_at_0_K_eV": {"HSE06": 0.43, "DD-r²SCAN": 0.43, "HISS": 0.46, "r²SCAN": 0.4}, "absorbed_light_that_frees_the_carrier_eV": {"HSE06": 2.34, "DD-r²SCAN": 2.54, "HISS": 2.77, "r²SCAN": 1.93}, "doubts_on_the_cross_section": "In HSE06 the capture releases over three times its relaxation energy, where one vibration gives far too little, and other routes usually take over.", "direct_multiphonon_cross_section_at_300_K_cm²": {"HSE06": 2.2e-22, "DD-r²SCAN": 1.3e-23, "HISS": 4.1e-24, "r²SCAN": 3e-20}, "its_range_among_the_hybrids_in_decades": 1.7, "in_HSE06": {"coupling_eV_per_u½Å": 0.021, "coupling_taken_at": "S_C–C_i(+1)", "Sommerfeld_factor_at_300_K": 1.0, "coefficient_at_300_K_cm³_per_s": 2e-15, "cross_section_cm²": {"150 K": 1.3e-22, "450 K": 6.5e-22}, "its_activation_energy_near_300_K_eV": 0.05}}, "agreement_between_methods": {"the_level_lies": {"in the gap's upper half": "HSE06, DD-r²SCAN, HISS and r²SCAN"}, "the_lower_barrier_on_the_curves_is": {"the electron's": "HSE06, DD-r²SCAN, HISS and r²SCAN"}, "the_electron's_capture_is": {"inverted": "HSE06, DD-r²SCAN, HISS and r²SCAN"}, "the_hole's_capture_is": {"inverted": "HSE06, DD-r²SCAN, HISS and r²SCAN"}, "range_of_λ_among_the_hybrids_as_percent_of_its_mean": 16}, "atoms_in_HSE06": {"orbital_that_takes_the_carrier": "By Löwdin's projections at x = 0.5 and one k-point, which can make like atoms differ, it has 43% on C1 (mostly p) and 13% on C2 (mostly p), and 6% on the half of the atoms that is furthest from the defect.", "bonds_and_near_distances_that_change_most_Å_from_+1_to_0": ["Si6–C1 2.238 → 2.038", "Si7–C2 1.875 → 1.820", "Si6–C3 1.851 → 1.904", "C2–C1 1.395 → 1.447", "Si2–S1 2.442 → 2.485", "Si2–C1 1.823 → 1.780"], "columns": "atom | place at x = 0, in Å from the defect's middle | move to x = 1, in Å | moments at x = 0 and 1, in μB | Bader charges likewise", "nearest_atoms": ["S1 | 0.22 0.13 2.11 | 0.00 0.00 0.00 | 0.00 0.00 | -1.57 -1.57", "C1 | -0.22 -0.13 -2.11 | 0.08 -0.08 0.00 | 0.34 0.00 | -1.68 -2.10", "C2 | 0.66 0.38 -3.07 | 0.02 0.05 -0.05 | 0.12 0.00 | -2.01 -2.17", "Si1 | -1.71 -0.98 -2.07 | 0.06 0.01 -0.01 | 0.06 0.00 | 2.88 2.88", "Si2 | 0.12 0.07 -0.33 | 0.01 -0.01 -0.04 | 0.05 0.00 | 2.85 2.86", "Si3 | 0.22 -1.88 2.93 | 0.00 0.01 0.00 | 0.00 0.00 | 2.84 2.84", "Si4 | -1.52 1.13 2.93 | 0.00 0.00 0.00 | 0.00 0.00 | 2.84 2.84", "Si5 | 1.97 1.14 2.92 | 0.00 0.00 0.00 | 0.00 0.00 | 2.84 2.84", "Si7 | 0.33 2.04 -2.25 | -0.01 -0.03 -0.03 | 0.05 0.00 | 2.87 2.89", "C3 | 3.44 0.16 -2.85 | -0.02 -0.01 0.02 | 0.02 0.00 | -2.87 -2.87"]}, "curves_in_HSE06": {"columns": "x | Q in u½Å | the cell's energy in eV above its own minimum, of S_C–C_i(+1) | of S_C–C_i(0). Brackets mark a point that the curve leaves out, as one charge's electrons are changing their state there or before it, and a dash one that wasn't obtained.", "points": ["-2.75 | -2.67 | 2.590 | (3.799)", "-2.00 | -1.94 | 1.395 | 2.493", "-1.30 | -1.26 | 0.596 | 1.508", "-0.62 | -0.60 | 0.138 | 0.779", "0.00 | 0.00 | 0.000 | 0.312", "0.25 | 0.24 | 0.022 | 0.180", "0.50 | 0.48 | 0.090 | 0.082", "0.75 | 0.73 | 0.205 | 0.021", "1.00 | 0.97 | 0.366 | 0.000", "1.65 | 1.60 | 1.019 | 0.163", "2.22 | 2.15 | (1.884) | 0.641", "2.73 | 2.64 | (2.921) | 1.447", "3.21 | 3.11 | – | 2.657"]}, "host_crystal": {"primitive_cell_Å": ["3.0779 0.0000 0.0000", "-1.5390 2.6655 0.0000", "0.0000 0.0000 10.0772"], "supercell_matrix": [[0, 4, 0], [2, -1, -1], [-5, -2, 0]], "nearest_image_Å": 12.3, "means_over_directions_in_r²SCAN": {"optical_permittivity": 6.64, "static_permittivity": 10.0, "mean_longitudinal_optical_phonon_meV": 121}, "masses_of_one_band_and_valley_in_HSE06": {"electron": {"density_of_states": 0.35, "harmonic_mean": 0.34}, "hole": {"density_of_states": 1.6, "harmonic_mean": 0.68}}}, "notes_on_the_results": {"notes_with_values_in_HSE06_unless_they_name_another_method": ["This S_C–C_i(+1) lies 0.03 eV above the lowest that was found at that charge. The level between the two charges' lowest states is at 1.97 eV from the valence band's edge.", "At the charge +1 the two parts aren't bonded to each other, but lie on opposite sides of one Si.", "At the charge 0 the two parts aren't bonded to each other, but lie on opposite sides of one Si."]}, "run_times": ["HSE06 relaxation and search for lower electronic states in our DFT code, 3 runs (161 atoms): 23 to 26 s each on one H100.", "HSE06 in our DFT code: both charges' relaxations, the points of both curves, and the searches for lower electronic states (161 atoms): 166 s on one H100.", "HSE06 relaxation of the perfect supercell, and band edges in the primitive cell, in our DFT code (160 atoms): 12 s on one H200.", "HSE06 electron–phonon couplings with the band edges in our DFT code (161 atoms): 114 s on one H100.", "DD-r²SCAN in our DFT code: both charges' relaxations, the points of both curves, and the searches for lower electronic states (161 atoms): 217 s on one H100.", "DD-r²SCAN relaxation of the perfect supercell, and band edges in the primitive cell, in our DFT code (160 atoms): 15 s on one H100.", "HISS in our DFT code: both charges' relaxations, the points of both curves, and the searches for lower electronic states (161 atoms): 204 s on one H100.", "HISS relaxation of the perfect supercell, and band edges in the primitive cell, in our DFT code (160 atoms): 33 s on one H200.", "r²SCAN in our DFT code: both charges' relaxations, the points of both curves, and the searches for lower electronic states (161 atoms): 1,130 s on 32 vCPUs (AMD EPYC 9755).", "r²SCAN relaxation of the perfect supercell, and band edges in the primitive cell, in our DFT code (160 atoms): 17 s on 32 vCPUs (AMD EPYC)."]}